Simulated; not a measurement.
{"step": "RuCl2(CO)3* → RuCl2(CO)2* + CO*", "covered_by": "Cl*, 4 in the cell, or 3.7 a nm²", "face": "RuAl(100)", "about": "Part of a network of reactions for the thermal atomic layer deposition of RuAl on itself. The slab was cut from the crystal at rev-vdW-DF2's lattice (a = 2.993 Å), and is 8.8 Å thick, with its lowest 57% of atoms held and Al outermost. In rev-vdW-DF2 it had the lowest surface energy of 8 endings of 5 low-index faces that aren't polar, each in its smallest cell, at chemical potentials midway between those of the film's equilibria with its two neighbouring solids. In rev-vdW-DF2's tests of this slab with Cl, CO and an adatom, a finer k-mesh than the energies' moved an energy of adsorption by up to 0.02 eV (0.9%), a wider cell (where the site was the same) by 0.02 eV (0.9%), and more held layers by 0.02 eV (1.2%), where the percentages are of those energies' mean size.", "method": "Plane-wave PAW DFT in our DFT code. rev-vdW-DF2 made the structures and vibrations, from starts that learned potentials proposed, and r²SCAN+rVV10, optB88-vdW and RPBE are single points on those structures. optB88-vdW is close kin to rev-vdW-DF2, so their agreement shows little. RPBE has no dispersion, so it binds large fragments too weakly, to the slab and to each other. A star marks what is adsorbed. Energies are electronic, with no zero-point energy unless they say so. PET-MAD ran with D3 dispersion. The slab is Al48Ru36, with its lowest 48 atoms held, in a cell of 1.07 nm² by 27.5 Å, with a dipole correction. Its k-mesh is 2×2 shifted for structures and 3×3 for energies, which are extrapolated from a Gaussian smearing of 0.2 eV. Each energy had a search for lower electronic states. rev-vdW-DF2's also tested for a magnet, and the other methods have spin only where it found one. In a bond or a structure the slab's atoms are marked (s) and the layer's (l), and z is from the slab's highest atom under the layer alone. Atoms count as bonded within 1.22 times the sum of their covalent radii plus 0.1 Å, and hollows of different stacking aren't told apart. Wavenumbers are with the slab held still, so by the reduced mass the stretch of a bond to one of its atoms is too low, by up to about half where that atom is much the lighter. The layer is held still too, so the stretch of a heavy atom's bond to one of its light atoms can be several times too low. The layer's copies are spectators, and whatever the equation names is added to them. Every structure has that same count, which stay whole on the slab but are arranged anew, and its energy is taken against the layer alone, as its own search arranged it, which needn't be the lowest way. What is added can squeeze the spectators into the rest of a small cell, which can cost more than on a wide face at this coverage. Only a metal atom that is added, bare or in a complex, may bond to spectators, and not if one of its ligands is their like. Any other bond to one counts as another species, and so as another step. Whether such a layer would form, or last at a process's temperature, isn't tested here. Each reactant and product is at its lowest found, in a cell of its own with the whole layer. But RuCl2(CO)3* was sought by landing the free molecule, so a lower form may lie behind a barrier. A path may pass through such a form, and the values still count from the given one.", "the_layer_alone_in_rev-vdW-DF2": {"copies_by_their_bonds": {"Cl to 1 Al": 3, "Cl to 2 Al": 1}}, "search": "The learned potential PET-MAD began 18 scans and 40 guesses with the bonds half made, tried tops in 96 further arrangements of the spectators, and refined the lowest. DFT tried 3 of its lowest paths, and a lower one may exist. Moves between sites, of the spectators too, are taken to be faster than the step.", "known_errors": ["Against 15 barriers of small molecules on Ru, Rh, Ir and NiAl, derived from measurements (three are those of functionals that match molecular beams, one of them RPBE), the mean absolute error was 0.41 eV (46% of the mean size) in rev-vdW-DF2, 0.50 (55%) in r²SCAN+rVV10, 0.35 (39%) in optB88-vdW and 0.16 (18%) in RPBE. On average rev-vdW-DF2 put the 7 from the gas 0.56 eV (77%) too low, the 5 splittings on the surface 0.29 eV (31%) too low and the 3 recombinations 0.28 eV (22%) too high. In rev-vdW-DF2, 29 differences between them of over 0.2 eV (0.87 on average) were 58% off, and 86% had the right sign. So rev-vdW-DF2 missed our pass mark (0.2 eV and 25%, with differences under 50% off and 85% right in sign). RPBE met it. Trends between faces are barely tested. No measured case had a halogen, a precursor or a large ligand, or was on Mo or a silicide.", "In all 26 whole reactions that were checked against tabulated enthalpies (of metal halides, carbonyls and RuO₄), all four methods put the way from the gaseous precursor to the film too far uphill, by a mean 1.6 to 1.9 eV a molecule (47% to 57% of the mean size). Their spread doesn't show this error, and how it's shared among the steps is unknown.", "That check is of clean faces. Among spectators only two values were checked, water's binding among O on Ru and CO's barrier to burning among O on Rh (with 0.44 of a layer, against the measured 0.5), and the mean absolute error was 0.18 eV (20% of the mean size) in rev-vdW-DF2, 0.33 (37%) in r²SCAN+rVV10, 0.18 (21%) in optB88-vdW and 0.27 (30%) in RPBE. These are too few for a pass.", "A lower arrangement may exist. A fragment that is no step's reactant has seldom had such a start.", "Of 161 random states and tops on covered faces, a search twice as long from another seed found one lower by over 0.1 eV for 29 (18%), by 1.12 eV at most, and only a higher one for 25. It found one for 1 of the 2 that had none.", "In 14 random cases with no spin in the narrower cells, VASP's r²SCAN+rVV10 gave the saddles' heights over their two ends within 0.008 eV of this program's on average (1.0% of their mean size), and 0.04 eV at worst."], "outcome": "The top is a saddle that was converged on DFT's forces, with a negative curvature along its mode. DFT relaxations from its two sides gave the structures before and after it. Those could stop at 0.05 eV/Å, so either may be a shelf and no true minimum.", "top_above_the_reactants_eV": {"covered": {"rev-vdW-DF2": 1.02, "r²SCAN+rVV10": 0.97, "optB88-vdW": 1.12, "RPBE": 1.29, "range": "0.32 eV, 29% of their mean size (0.15 eV without RPBE)"}, "clean": {"rev-vdW-DF2": 0.72, "r²SCAN+rVV10": 0.67, "optB88-vdW": 0.82, "RPBE": 1.06}}, "top_above_the_free_molecule_eV": {"covered": {"rev-vdW-DF2": -3.09, "r²SCAN+rVV10": -3.37, "optB88-vdW": -3.17, "RPBE": -0.96, "range": "2.41 eV, 91% of their mean size (0.28 eV without RPBE)", "signs": "agree"}, "clean": {"rev-vdW-DF2": -3.74, "r²SCAN+rVV10": -3.91, "optB88-vdW": -3.79, "RPBE": -2.18}}, "rise_of_the_top_from_the_clean_face_eV": {"rev-vdW-DF2": 0.65, "r²SCAN+rVV10": 0.54, "optB88-vdW": 0.63, "RPBE": 1.22, "range": "0.68 eV, 89% of their mean size (0.11 eV without RPBE)", "signs": "agree"}, "entrance": "PET-MAD pressed the molecule through the layer onto the slab and lifted it off in several ways, and DFT relaxed only the highest point of the lowest one or two, with the height of its centre held and springs that keep its bonds from stretching far, which can raise it. A point whose layer then moved by over 0.8 Å is passed over, so the easiest way in may be lower. It lay 2.3 Å from the slab, and at -2.03 eV against the free molecule in rev-vdW-DF2. So no clear barrier over the gas was seen, but the potential may hide one further in. In rev-vdW-DF2 it takes 1.0 eV/Å to hold it there, so it's on a steep slope, and the top lies elsewhere.", "rates": {"about": "By transition-state theory, at kT/h over the highest in free energy of the top and the two sides, with no tunnelling, diffusion or count of equivalent paths. Where two fragments meet, a constant is per site, and is to be multiplied by both coverages. The adsorbate's atoms vibrate harmonically on a rigid slab, with imaginary modes and those under 50 cm⁻¹ raised to that, which understates the entropy of what is loosely bound. They leave out the layer's own vibrations and the entropy of its arrangements. The products apart have no energy here, so no rise to them is counted.", "°C": [200, 300, 400], "forward": {"rev-vdW-DF2_zero_point_change_to_the_top_eV": -0.01, "rev-vdW-DF2_prefactor_over_the_top_at_300_°C_per_s": "4.7e+11", "log10_rate_constant_per_s": {"rev-vdW-DF2": [1.0, 2.8, 4.1], "r²SCAN+rVV10": [1.5, 3.3, 4.5], "optB88-vdW": [-0.1, 1.9, 3.4], "RPBE": [-2.0, 0.4, 2.1], "range": [3.5, 2.9, 2.4], "range_without_RPBE": [1.6, 1.4, 1.1]}}, "from_the_gas": {"about": "Of an ideal gas that is trapped at every collision, and then either leaves or takes this step, on 15 sites a nm². It assumes a free way to where the path begins, which may be a ready hole in the layer, so the real chance may be orders of magnitude lower.", "collisions_per_site_and_s_at_10_Pa": [5000.0, 4600.0, 4200.0], "log10_chance_per_collision_if_the_way_in_is_free": {"rev-vdW-DF2": [0.0, 0.0, 0.0], "r²SCAN+rVV10": [0.0, 0.0, 0.0], "optB88-vdW": [0.0, 0.0, 0.0], "RPBE": [0.0, -0.1, -0.4], "range": [0.0, 0.1, 0.4], "range_without_RPBE": [0.0, 0.0, 0.0]}}}, "in_rev-vdW-DF2": {"apart": {"RuCl2(CO)3*": "Ru to 1 Al; O to 1 Al (×2); Cl to 1 Al (×2)"}, "along_the_path": {"before": {"eV_against_the_top_on_the_structures_mesh": -0.28, "parting_Ru1–C2_Å": 2.11, "bonded": "Ru to 2 Al; C to 2 Al and 1 Ru; O to 1 Al; Cl to 1 Al (×2)"}, "top": {"eV_against_the_top_on_the_structures_mesh": 0.0, "parting_Ru1–C2_Å": 2.76, "bonded": "Ru to 3 Al; C to 2 Al and 1 Ru; O to 1 Al; Cl to 1 Al (×2)"}, "after": {"eV_against_the_top_on_the_structures_mesh": -0.41, "parting_Ru1–C2_Å": 3.71, "bonded": "Ru to 3 Al; C to 2 Al and 1 Ru; C to 1 Al; Cl to 1 Al (×2)"}}, "at_the_top": {"bonds_to_the_slab_Å": {"Ru1–Al(s)": [2.5, 2.92, 3.05], "C2–Ru(s)": [1.92], "C2–Al(s)": [2.17, 2.18], "O3–Al(s)": [1.97], "Cl8–Al(s)": [2.24], "Cl9–Al(s)": [2.23]}, "own_bonds_Å": {"C2–O3": 1.26, "Ru1–C4": 1.89, "C4–O5": 1.15, "Ru1–C6": 1.85, "C6–O7": 1.16, "Ru1–Cl8": 2.62, "Ru1–Cl9": 2.54}, "bader_charge_e": -2.65, "bader_charges_e": {"Ru1": 0.2, "C2": 0.13, "O3": -1.23, "C4": 1.0, "O5": -1.07, "C6": 0.81, "O7": -1.09, "Cl8": -0.72, "Cl9": -0.69}, "work_function_eV": {"the_layer_alone": 5.47, "with_it": 5.71}, "wavenumbers_cm-1": "50i 47 73 78 97 101 126 139 142 167 191 217 258 269 280 360 391 419 430 464 482 510 549 565 1395 1950 2037", "to_the_nearest_spectators_Å": ["O7–Cl(l) 2.97", "C6–Cl(l) 3.45", "Cl8–Cl(l) 3.47"], "structure_Å": "Ru1 0.00 0.00 1.79; C2 -1.97 1.59 0.68; O3 -2.37 2.43 1.52; C4 -0.53 0.83 3.40; O5 -0.88 1.40 4.33; C6 1.62 0.76 2.23; O7 2.57 1.21 2.74; Cl8 0.92 -2.42 2.18; Cl9 -2.24 -1.14 2.12; Al(s) -1.95 -1.09 -0.09; Al(s) 0.06 1.66 -0.09; Al(s) 2.27 -0.07 -0.24; Ru(s) -2.26 1.19 -1.17; Al(s) -2.79 3.45 -0.11; Al(s) 0.67 -2.56 -0.05; Cl(l) 5.37 1.52 1.79; Cl(l) 1.30 4.19 2.12; Cl(l) -1.41 -4.99 2.10"}}, "doubts": ["Some of these results are doubtful; see the notes after them."], "notes_on_the_results": {"doubts": ["In rev-vdW-DF2 2 of 5 starts of RuCl2(CO)3* on the clean face didn't stay as they were. The lowest of those became Ru(CO)3* + 2 Cl*, 1.53 eV below the given state, which may be short-lived.", "On PET-MAD 28 of 112 starts of RuCl2(CO)3* on the clean face broke up, so it may split as it lands. Its state is only the lowest that stayed whole."]}, "run_times": ["a search for a fragment's layers with the learned potential PET-MAD (104 atoms): 2,814 s on 16 vCPUs (AMD EPYC).", "anneals by molecular dynamics, and relaxations with a learned potential, and not DFT (88 atoms): 114 s on one shared H100.", "relaxations with a learned potential, and not DFT (88 atoms): 1 s on one shared H100.", "rev-vdW-DF2 relaxation of a slab in our DFT code, 5 runs (88 atoms): 53 to 101 s each on 16 vCPUs (AMD EPYC, Intel Xeon).", "rev-vdW-DF2 single point on a slab in our DFT code, with a search for lower electronic states, 4 runs (88 to 97 atoms): 24 to 328 s each on 16 vCPUs (AMD EPYC, Intel Xeon).", "a search for a fragment's poses with the learned potential PET-MAD (93 atoms): 1,838 s on 16 vCPUs (Intel Xeon).", "a search for a step's saddles with the learned potential PET-MAD, 2 runs (93 to 97 atoms): 840 to 2,730 s each on 16 vCPUs (AMD EPYC, Intel Xeon).", "a search for a fragment's poses among spectators with the learned potential PET-MAD (97 atoms): 898 s on 16 vCPUs (Intel Xeon).", "rev-vdW-DF2 search for a saddle and its ends in our DFT code, with the learned potential PET-MAD choosing the steps (97 atoms): 1,681 s on 16 vCPUs (Intel Xeon).", "r²SCAN+rVV10 single point on a slab in our DFT code, with a search for lower electronic states, 2 runs (88 to 97 atoms): 219 to 333 s each on 16 vCPUs (Intel Xeon).", "optB88-vdW single point on a slab in our DFT code, with a search for lower electronic states, 2 runs (88 to 97 atoms): 42 to 116 s each on 16 vCPUs (AMD EPYC, Intel Xeon).", "RPBE single point on a slab in our DFT code, with a search for lower electronic states, 2 runs (88 to 97 atoms): 31 to 48 s each on 16 vCPUs (AMD EPYC, Intel Xeon).", "rev-vdW-DF2 force constants of an adsorbate by finite differences in our DFT code, 2 runs (97 atoms): 272 to 480 s each on 16 vCPUs (AMD EPYC)."]}